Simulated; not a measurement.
{"series": "Be in the voids of amorphous mononitrides", "what_changes": "the metal", "about": "These values are gathered from the members' own records, and the series may have further members that aren't given here. A pair of members is compared in the methods that have both. The methods disagree on it if two put it in opposite orders, each by more than any stated margin, and it's otherwise too close to tell if one is within that margin. Signs are counted likewise. A percentage is null where the mean size is within the margin. Agreement between methods doesn't show that they're right.", "quantities": [{"quantity": "the mean solution energy of an extra atom that was put into a void, against its element, in eV", "methods_and_checks": ["Plane-wave PAW DFT, on paths that a learned potential proposed, in cells of 100 to 120 atoms that learned potentials quenched. The other methods are single points on them, and PBEsol's and RPBE's are scaled to their own volumes. This missed its check. It rests on three loose measurements of Cu's activation energy, with a mark of 25% on average. The last probably includes the energy of solution, and our mean top over the element is 58% under it. We found no value that we could use for amorphous Ta–N, Ta–Si–N, Ti–Si–N, W–N or a carbide. In 32 scored cases in metallic glasses the same barrier was on average 53% off, and too low in all. So these single hops' barriers and rates shouldn't be taken for those of long-range diffusion. No solution energy was checked. Sites differ, so in nitrides and carbides a case's mean solution energy has a standard error of about 0.24 eV (34% of its typical size), and its mean barrier one of 0.23 eV (18%). In other hosts those are 0.16 eV (26%) and 0.18 eV (16%)."], "members": [{"member": "amorphous TiN", "r²SCAN": -0.22, "PBEsol": -0.48, "RPBE": -0.17}, {"member": "amorphous VN"}, {"member": "amorphous NbN", "note": "Its record has doubts on 2 of 6 places.", "r²SCAN": -0.46, "PBEsol": -0.52, "RPBE": -0.33}, {"member": "amorphous MoN", "note": "Its record has doubts on 1 of 6 places.", "r²SCAN": -0.66, "PBEsol": -0.73, "RPBE": -0.45}, {"member": "amorphous TaN", "r²SCAN": -0.37, "PBEsol": -0.63, "RPBE": -0.26}, {"member": "amorphous WN", "note": "Its record has doubts on 1 of 6 places.", "r²SCAN": -0.79, "PBEsol": -0.92, "RPBE": -0.57}]}, {"quantity": "the mean barrier of the lowest single hop that was found from where it came to rest, in eV", "methods_and_checks": ["Plane-wave PAW DFT, on paths that a learned potential proposed, in cells of 100 to 120 atoms that learned potentials quenched. The other methods are single points on them, and PBEsol's and RPBE's are scaled to their own volumes. This missed its check. It rests on three loose measurements of Cu's activation energy, with a mark of 25% on average. The last probably includes the energy of solution, and our mean top over the element is 58% under it. We found no value that we could use for amorphous Ta–N, Ta–Si–N, Ti–Si–N, W–N or a carbide. In 32 scored cases in metallic glasses the same barrier was on average 53% off, and too low in all. So these single hops' barriers and rates shouldn't be taken for those of long-range diffusion. No solution energy was checked. Sites differ, so in nitrides and carbides a case's mean solution energy has a standard error of about 0.24 eV (34% of its typical size), and its mean barrier one of 0.23 eV (18%). In other hosts those are 0.16 eV (26%) and 0.18 eV (16%)."], "members": [{"member": "amorphous TiN", "r²SCAN": 1.2, "PBEsol": 1.12, "RPBE": 1.06}, {"member": "amorphous VN"}, {"member": "amorphous NbN", "note": "Its record has doubts on 2 of 6 places.", "r²SCAN": 1.46, "PBEsol": 1.41, "RPBE": 1.3}, {"member": "amorphous MoN", "note": "Its record has doubts on 1 of 6 places.", "r²SCAN": 0.78, "PBEsol": 0.74, "RPBE": 0.74}, {"member": "amorphous TaN", "r²SCAN": 1.26, "PBEsol": 1.24, "RPBE": 1.23}, {"member": "amorphous WN", "note": "Its record has doubts on 1 of 6 places.", "r²SCAN": 0.91, "PBEsol": 0.82, "RPBE": 0.81}]}, {"quantity": "the mean energy at that hop's top, against the guest's element, in eV", "methods_and_checks": ["Plane-wave PAW DFT, on paths that a learned potential proposed, in cells of 100 to 120 atoms that learned potentials quenched. The other methods are single points on them, and PBEsol's and RPBE's are scaled to their own volumes. This missed its check. It rests on three loose measurements of Cu's activation energy, with a mark of 25% on average. The last probably includes the energy of solution, and our mean top over the element is 58% under it. We found no value that we could use for amorphous Ta–N, Ta–Si–N, Ti–Si–N, W–N or a carbide. In 32 scored cases in metallic glasses the same barrier was on average 53% off, and too low in all. So these single hops' barriers and rates shouldn't be taken for those of long-range diffusion. No solution energy was checked. Sites differ, so in nitrides and carbides a case's mean solution energy has a standard error of about 0.24 eV (34% of its typical size), and its mean barrier one of 0.23 eV (18%). In other hosts those are 0.16 eV (26%) and 0.18 eV (16%)."], "members": [{"member": "amorphous TiN", "r²SCAN": 0.98, "PBEsol": 0.64, "RPBE": 0.9}, {"member": "amorphous VN"}, {"member": "amorphous NbN", "note": "Its record has doubts on 2 of 6 places.", "r²SCAN": 0.99, "PBEsol": 0.88, "RPBE": 0.97}, {"member": "amorphous MoN", "note": "Its record has doubts on 1 of 6 places.", "r²SCAN": 0.11, "PBEsol": 0.0, "RPBE": 0.29}, {"member": "amorphous TaN", "r²SCAN": 0.88, "PBEsol": 0.61, "RPBE": 0.98}, {"member": "amorphous WN", "note": "Its record has doubts on 1 of 6 places.", "r²SCAN": 0.12, "PBEsol": -0.1, "RPBE": 0.24}]}]}